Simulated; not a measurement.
{"formula": "Bi2TeI", "space_group": "R-3m", "property": "band gap under pressure", "method": {"name": "r²SCAN+rVV10, from cells of slightly less and more volume with the shape and atoms relaxed, at 0 K", "program": "dft", "known_error": "In our tests of r²SCAN on nine mostly stiff crystals without moments, the gap's dE/d ln V was on average 1.0 eV from the measured one and its dE/dP 7 meV per GPa, though a soft crystal's error per GPa can be many times that."}, "notes": ["Its molecules, chains or layers are only weakly bound to one another, so the modulus, and any slope per GPa, is rough.", "The remaining notes are on the crystal's structure and ground state.", "Without spin–orbit coupling, the gap in r²SCAN+rVV10 of a compound of Pb, Bi or Po can be far wider than the real one, as it is in PbTe and Bi₂Te₃.", "With spin–orbit coupling a gap in r²SCAN+rVV10 is usually too narrow, so it needn't be nearer the real one than the gap without."], "caution": "Some of these results are doubtful; see the notes after them.", "values": {"gap_slope_with_pressure_meV_per_GPa": -49.9, "gap_slope_with_log_volume_eV": 0.98, "least_direct_gap_slope_with_log_volume_eV": -0.6, "hydrostatic_bulk_modulus_GPa": 19.6}, "measured": ["Measured: bulk modulus 37 GPa (powder, synchrotron XRD in a diamond anvil cell)."], "structure": {"cell": {"a": 4.374, "c": 55.272}, "sites": [["Bi", "6c", 0, 0, 0.0585], ["Bi", "6c", 0, 0, 0.1818], ["Te", "6c", 0, 0, 0.3055], ["I", "6c", 0, 0, 0.4296]], "relaxed_in": "r²SCAN+rVV10", "starting_structure": "a calculated one from the Materials Project"}, "ground_state": {"method": "r²SCAN+rVV10", "program": "dft", "energy_above_hull_meV_per_atom": 20, "band_gap_eV": 0.15, "band_gap_with_spin_orbit_eV": 0.0, "magnetic_order": "none"}, "notes_on_the_results": {"notes": ["With 1% less and more volume (steps of 0.01 in ln V), and the shape and atoms relaxed, the pressure changes by +0.20 and −0.19 GPa, which is a bulk modulus of 19.6 GPa. Each 1% of volume changes a by 0.13% and c by 0.74%.", "The r²SCAN+rVV10 gap changes by −10 meV when squeezed and by +10 meV when stretched, so dE/d ln V is 0.98 eV and dE/dP is −49.9 meV per GPa.", "The least direct gap changes by +6 meV when squeezed and by −6 meV when stretched, so its dE/d ln V is −0.60 eV and its dE/dP is 30.5 meV per GPa.", "A slope of under 1 eV in the volume is within the method's error, so even its sign is unsure.", "Spin–orbit coupling closes the gap in r²SCAN+rVV10, so these values, which leave it out, may be far off."]}, "run_times": {"this_property": ["r²SCAN+rVV10 relaxation in a fixed cell, 5 runs (8 atoms, 169 k-points): from 6 s (1 step) to 14 s (5 steps) on 16 vCPUs (AMD EPYC), summing to 48 s.", "r²SCAN+rVV10 single point with band energies, 3 runs (8 atoms, 100 k-points): from 9 s to 12 s (both of those: bands at 57 k-points) on 16 vCPUs (AMD EPYC), summing to 31 s.", "Together these used 21 vCPU-minutes."]}}